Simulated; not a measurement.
{"formula": "Mg3Ag4Ga", "space_group": "I4/mmm", "property": "plasma frequency and Fermi velocity", "method": {"name": "r²SCAN", "program": "The DFT code and BoltzTraP2 26.3.1", "known_error": "In our tests on 28 metals, its plasma frequencies missed the measured ones by 13% in the median and were mostly too high, most of all in the magnets Fe and FeSn, at 1.7 and 2.6 times the measured."}, "notes": ["BoltzTraP2 interpolated the bands from 338 irreducible k-points. The sums over the Fermi surface are at 300 K, without spin–orbit coupling. The plasma frequency is Drude's, unscreened. All electrons are taken to have one mean free path λ, which isn't calculated. Correlations that make electrons heavier are left out."], "structure": {"cell": {"a": 4.605, "c": 13.199}, "sites": [["Mg", "2a", 0, 0, 0], ["Mg", "4e", 0, 0, 0.2524], ["Ag", "8g", 0, 0.5, 0.1215], ["Ga", "2b", 0, 0, 0.5]], "relaxed_in": "r²SCAN", "starting_structure": "a calculated one from the Alexandria database"}, "values": {"plasma_frequency_eV": 6.64, "rms_fermi_velocity_1e5_m_per_s": 11.8, "resistivity_times_mean_free_path_1e-16_ohm_m2": 13.7, "lowest_plasma_frequency_eV": 5.05, "highest_plasma_frequency_eV": 7.31, "resistivity_times_mean_free_path_along_best_axis_1e-16_ohm_m2": 11.5, "resistivity_times_mean_free_path_along_worst_axis_1e-16_ohm_m2": 22.0}, "ground_state": {"method": "r²SCAN", "program": "dft", "energy_above_hull_meV_per_atom": 5, "magnetic_order": "none"}, "notes_on_the_results": {"notes": ["The plasma frequency is 7.31 eV in the ab plane and 5.05 along c, with a root mean square of 6.64. On their own k-mesh, these sums have 0.21 states per eV and atom at the Fermi level.", "The resistivity times λ is 11.5 × 10⁻¹⁶ Ω m² in the ab plane and 22.0 along c, with a harmonic mean of 13.7.", "The remaining notes are on the crystal's structure and ground state.", "The crystal's relaxation began in space group Fmmm with 8 atoms in the primitive cell, and ended within 0.03 Å of the higher symmetry of space group I4/mmm."]}, "run_times": {"this_property": ["r²SCAN single point with band energies, 2 runs (8 atoms, 288 k-points): 14 s (bands at 60 k-points) and 15 s (bands at 153 k-points) on 4 vCPUs (AMD EPYC).", "r²SCAN single point with band energies, 3 runs (8 atoms, 288 k-points): from 8 s to 9 s (both of those: bands at 320 k-points) on 16 vCPUs (AMD EPYC), summing to 26 s.", "BoltzTraP2, band interpolation and Boltzmann transport, 3 runs (8 atoms, 4 bands): from 7 s (153 irreducible k-points) to 12 s (338 irreducible k-points) on 4 vCPUs (AMD EPYC), summing to 29 s.", "Together these used 11 vCPU-minutes."]}}